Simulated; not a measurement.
{"formula": "CaAsP", "space_group": "C2", "property": "orbital make-up of the electronic states", "method": {"name": "r²SCAN, with Löwdin's projections of the states", "program": "our DFT code", "known_error": "In our tests on 61 crystals, our DFT code and VASP agreed within 0.05 eV on a centre and 1 point on a share nine times in ten, but another choice of orbitals often changes a share by 10 to 60% of itself, and typically moves a centre by 0.1 eV, or by 0.3 for an early metal's d and 0.7 for a metal's p."}, "notes": ["Our DFT code projects the states on free atoms' orbitals, made orthogonal by Löwdin's method, and our own script averages over energy, so counts and shares are approximate.", "A shell's centre is the mean energy of the middle 80% of its filled states, over all its element's atoms, and its marks are the means around their 10% and 90% points. Its count includes its share of the bonds, so a formally empty shell has one too.", "Energies are from the valence-band top, and states are counted down to −17 eV. A shell may have gaps between its marks, so its centre is a mean and needn't be a level. Weight in a distant band can pull a mark far out, and the centre too.", "The shares of the highest filled and the lowest empty state are means over any states that are degenerate with them. Those within 0.3 eV can differ, since a flatter band nearby can outweigh that state.", "The rest of the states lies in shells that aren't named, such as most elements' outer s, or in no orbital, as between the atoms. Most metals' empty p shells aren't projected on, so their neighbours' counts and shares take in part of that weight.", "The empty d shell of Ca is projected on for the shares, and not for the counts.", "The d shell of Ca is wide enough to take in part of the neighbours' states, so its weight in the filled states can be too high."], "structure": {"cell": {"a": 5.519, "b": 9.567, "c": 5.728, "beta": 114.66}, "sites": [["Ca", "2a", 0, 0, 0], ["Ca", "2b", 0, 0.265, 0.5], ["As", "4c", 0.0989, 0.5262, 0.2354], ["P", "4c", 0.0879, 0.7419, 0.7132]], "relaxed_in": "r²SCAN", "starting_structure": "a calculated one from the Alexandria database"}, "values": {"filled_shells": {"As 4s": {"electrons_per_atom": 1.7, "centre_eV": -11.06, "lower_mark_eV": -13.9, "upper_mark_eV": -5.7}, "As 4p": {"electrons_per_atom": 3.8, "centre_eV": -3.33, "lower_mark_eV": -7.6, "upper_mark_eV": -1.3}, "P 3p": {"electrons_per_atom": 3.9, "centre_eV": -3.47, "lower_mark_eV": -8.0, "upper_mark_eV": -1.2}}, "shares_within_0.3_eV_of_the_valence_band_top_percent": {"P 3p": 42, "As 4p": 38, "Ca 3d": 15, "As 4s": 1, "the rest": 4}, "shares_within_0.3_eV_of_the_conduction_band_bottom_percent": {"Ca 3d": 37, "As 4p": 25, "P 3p": 17, "As 4s": 4, "the rest": 17}, "shares_of_the_highest_filled_state_percent": {"P 3p": 47, "As 4p": 42, "Ca 3d": 7, "As 4s": 1, "the rest": 4}, "shares_of_the_lowest_empty_state_percent": {"Ca 3d": 54, "As 4p": 16, "P 3p": 7, "As 4s": 2, "the rest": 21}}, "ground_state": {"method": "r²SCAN", "program": "our DFT code", "energy_above_hull_meV_per_atom": 60, "magnetic_order": "none"}, "notes_on_the_results": {"notes": ["The remaining notes are on the crystal's structure and ground state.", "At its size, the gap in r²SCAN is typically 20 to 40% too narrow, by our tests, and can be under half the real one."]}, "run_times": {"this_property": ["Our DFT code, r²SCAN single point with density of states, 2 runs (6 atoms, 294 k-points, 1,859-point k-mesh for the density of states): 28 to 31 s each on 16 vCPUs (AMD EPYC).", "Of these, the runs added for the analysis of the shells (methods run: r²SCAN) used 8.3 vCPU-minutes.", "Of these, the runs added for the analysis of the band edges (methods run: r²SCAN) used 7.5 vCPU-minutes.", "A calculation may also rest on runs that weren't added for it."]}}